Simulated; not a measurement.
{"formula": "CoF2", "space_group": "P4_2/mnm", "property": "magnetic ground state among collinear orders", "method": {"name": "r²SCAN+U (U = 2.3 eV on Co)", "program": "dft", "known_error": "On oxides and halides with a U in our tests, it told rightly whether a magnet has a net moment or is an antiferromagnet in 158 of 184, missed measured ordered moments by 0.3 μB on average, and gave an order to 10 of 11 that really have none. Its competing phases and elements may have used any of our builds. Put on one zero, their energies agreed within 0.13 meV per atom in nine of ten, but about one magnetic run in fifty ended in another state."}, "notes": ["The moments are spins alone, and a site's is that within a sphere whose radius is about 0.4 of its atom's shortest bond.", "In our tests on five chlorides and bromides, the gap in r²SCAN with a U was up to 1.5 eV too narrow. We have tested no fluoride, whose gap may be several eV too narrow."], "caution": "Some of these results are doubtful; see the notes after them.", "values": {"magnetic_order": "antiferromagnetic", "kind_of_order_is_decided_in_this_method": true, "net_moment_μB_per_formula_unit": 0.0, "site_moments_μB": {"Co": [2.64, -2.64]}, "list_of_orders": [{"order": "the ground state's order (spins opposed in none of the Co–Co pairs at 3.20 Å, all at 3.68 Å and none at 4.68 Å)", "energy_meV_per_magnetic_atom": -12.3}, {"order": "spins opposed in half of the Co–Co pairs at 3.20 Å, 3/4 at 3.68 Å and none at 4.68 Å", "energy_meV_per_magnetic_atom": -10.1}, {"order": "spins opposed in all of the Co–Co pairs at 3.20 Å, half at 3.68 Å and half at 4.68 Å", "energy_meV_per_magnetic_atom": -7.9}, {"order": "spins opposed in all of the Co–Co pairs at 3.20 Å, half at 3.68 Å and none at 4.68 Å", "energy_meV_per_magnetic_atom": -7.6}, {"order": "parallel spins", "energy_meV_per_magnetic_atom": 0}]}, "structure": {"cell": {"a": 4.69, "c": 3.189}, "sites": [["Co", "2a", 0, 0, 0], ["F", "4f", 0.3043, 0.3043, 0]], "relaxed_in": "r²SCAN+U (U = 2.3 eV on Co)", "starting_structure": "a calculated one from the Open Quantum Materials Database"}, "measured": ["The measured magnetic order is antiferromagnetic, at low temperature (quoted by Chatterji et al., arXiv:1301.5788, 2013).", "The measured ordered moment of its Co atoms is 2.57 μB, at a low temperature (quoted by Chatterji and Hansen, arXiv:1106.1349, 2011).", "A real order can be non-collinear, or repeat over a longer distance than any of the few arrangements that are calculated.", "An ordered moment that is measured by neutrons includes the orbital part, and in an antiferromagnet is lowered by zero-point fluctuations of the spins, while a calculated one is the spin within a sphere."], "ground_state": {"method": "r²SCAN+U", "program": "dft", "energy_above_hull_meV_per_atom": 0}, "notes_on_the_results": {"notes": ["By their coarse meshes of k-points, the list's energies can be several meV off.", "The crystal's relaxation began in space group Pnnm with 6 atoms in the primitive cell, and ended within 0.03 Å of the higher symmetry of space group P4_2/mnm.", "Spins are parallel out to 3.19 Å, and opposed in all of the Co–Co pairs at 3.68 Å and in none at 4.69 Å. The spins form alternating (010) layers, 2.3 Å apart.", "This is the lowest state found from 15 collinear starts. The list's distances and energies, per Co, are from rougher runs with fewer k-points, on the structure relaxed from parallel spins. With the two compared states relaxed and with the full k-points, this state lies 12.5 meV per Co below parallel spins. The list leaves out further states, from −7.3 up.", "The electrons with a U may settle in several states, and this is the lowest that a search found in this cell."]}}